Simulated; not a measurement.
{"formula": "Ti4TaZn5", "space_group": "P4/mmm", "property": "relaxed structure and formation energy", "method": {"name": "r²SCAN", "program": "dft", "known_error": "On alloys and other crystals with few anions or none in our tests, it missed measured formation enthalpies by 0.05 eV per atom and volumes by 1.5% on average. Its competing phases and elements may have used any of our builds. Put on one zero, their energies agreed within 0.13 meV per atom in nine of ten, but about one magnetic run in fifty ended in another state."}, "notes": ["A learned potential took the relaxation's first steps, and DFT finished it. No distortion of lower symmetry was looked for, except any that an order of spins or orbitals brings, so the crystal may be unstable against one.", "The values with spin–orbit coupling rest on a further run, with no atom moved and the spins started along c. All the others leave it out.", "The hull is built from a list of measured and predicted phases of these elements, in the same method. Most of those were relaxed by a learned potential and then loosely by DFT, which in a few left the potential's cell as it was.", "In our tests the cohesive energies of 22 transition metals missed by 0.4 eV per atom on average, and a compound carries its elements' errors in proportion.", "The states at the Fermi level are averaged over about 0.1 eV.", "A label such as Ti1 counts that element's sites, in the structure's order.", "The formation energy is relative to ω-Ti (lower in r²SCAN than its usual form), bcc Ta and hcp Zn.", "Our list of phases has no other structure of this formula, so none was compared.", "r²SCAN can give a metal moments that are too large, or that the real one lacks, and can choose the wrong order."], "caution": "Some of these results are doubtful; see the notes after them.", "values": {"formation_energy_eV_per_atom": -0.218, "energy_above_hull_meV_per_atom": 28, "cohesive_energy_eV_per_atom": 3.62, "band_gap_eV": 0.0, "states_at_fermi_level_per_eV_per_atom": 0.48, "unenhanced_sommerfeld_coefficient_mJ_per_K2_per_mol_of_atoms": 1.13, "density_g_per_cm3": 7.52, "volume_Å3_per_atom": 15.43, "magnetic_order": "antiferromagnetic", "kind_of_order_is_decided_in_this_method": false, "net_moment_μB_per_formula_unit": 0.0, "formation_energy_with_spin_orbit_eV_per_atom": -0.218, "band_gap_with_spin_orbit_eV": 0.0, "states_at_fermi_level_with_spin_orbit_per_eV_per_atom": 0.48, "dimensions_of_bonding": 3, "is_polar": false, "nearest_neighbours_Å": {"Ti–Zn": 2.77, "Ta–Zn": 2.81}, "neighbours": {"Ti1": "8 Zn (4 at 2.77 and 4 at 2.78 Å) and 4 Ti at 2.82 Å [cuboctahedron]", "Ti2": "8 Zn at 2.78 Å and 4 Ti at 2.82 Å [cuboctahedron]", "Ta": "8 Zn at 2.81 Å and 4 Ta at 2.82 Å [cuboctahedron]", "Zn1": "8 Ti at 2.78 Å and 4 Zn at 2.82 Å [cuboctahedron]", "Zn2": "4 Ti at 2.77 Å, 4 Ta at 2.81 Å and 4 Zn at 2.82 Å [cuboctahedron]", "Zn3": "8 Ti at 2.78 Å and 4 Zn at 2.82 Å [cuboctahedron]"}, "shortest_distances_of_other_pairs_Å": {"Ti–Ta": 3.9}, "lowest_mixture_of_other_formulas": [{"formula": "TiZn", "space_group": "P4/mmm", "share_of_atoms": 0.6, "formation_energy_eV_per_atom": -0.263, "structure_is_by_analogy": true}, {"formula": "TiZn2", "space_group": "P6_3/mmc", "share_of_atoms": 0.3, "formation_energy_eV_per_atom": -0.29, "structure_is_from": "the Materials Project"}, {"formula": "Ta", "space_group": "P-42_1m", "share_of_atoms": 0.1, "formation_energy_eV_per_atom": -0.01, "lies_below_the_elements_reference": true, "structure_is_from": "the Materials Project"}], "energy_above_that_mixture_meV_per_atom": 28}, "structure": {"cell": {"a": 2.822, "c": 19.388}, "sites": [["Ti", "2g", 0, 0, 0.2011], ["Ti", "2g", 0, 0, 0.4004], ["Ta", "1a", 0, 0, 0], ["Zn", "1d", 0.5, 0.5, 0.5], ["Zn", "2h", 0.5, 0.5, 0.1019], ["Zn", "2h", 0.5, 0.5, 0.3008]], "relaxed_in": "r²SCAN", "before_relaxation": {"source": "a calculated one from the Alexandria database", "space_group": "P4/mmm", "cell": {"a": 2.84, "c": 19.42}, "sites": [["Ti", "2g", 0, 0, 0.2025], ["Ti", "2g", 0, 0, 0.4008], ["Ta", "1a", 0, 0, 0], ["Zn", "1d", 0.5, 0.5, 0.5], ["Zn", "2h", 0.5, 0.5, 0.103], ["Zn", "2h", 0.5, 0.5, 0.3015]]}}, "notes_on_the_results": {"notes": ["The magnetic order is undecided, since the lowest states are too close to rank with confidence."]}, "run_times": {"relaxation_and_ground_state": ["The learned potential PET-MAD, first guess at the structure, which DFT may not use (10 atoms): 11 s on 4 vCPUs (AMD EPYC).", "r²SCAN single point, 11 runs (10 atoms): from 11 s (64 k-points, spin-polarised) to 27 s (288 k-points, spin-polarised, light settings) on 4 vCPUs (AMD EPYC), summing to 3.6 min.", "r²SCAN single point, 21 runs (spin-polarised): from 11 s (10 atoms, 676 k-points) to 46 s (40 atoms, 72 k-points, light settings) on 16 vCPUs, summing to 6.8 min.", "r²SCAN relaxation, 4 runs (spin-polarised): from 18 s (10 atoms, 242 k-points, 6 steps) to 33 s (20 atoms, 308 k-points, 4 steps) on 16 vCPUs (AMD EPYC), summing to 1.8 min.", "r²SCAN single point, 6 runs (20 atoms, spin-polarised, light settings): from 49 s (144 k-points) to 3.0 min (169 k-points) on 16 vCPUs (AMD EPYC), summing to 11 min.", "r²SCAN single point with band energies (20 atoms, 338 k-points, bands at 115 k-points, spin-polarised): 38 s on 16 vCPUs (AMD EPYC).", "r²SCAN single point with density of states (20 atoms, 100 k-points, 800-point k-mesh for the density of states, spin-polarised): 33 s on 16 vCPUs (AMD EPYC).", "r²SCAN+SOC single point with density of states (20 atoms, 100 k-points, 800-point k-mesh for the density of states): 73 s on 16 vCPUs (AMD EPYC).", "Together these used 6.0 vCPU-hours."]}}